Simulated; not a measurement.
{"formula": "MgPd6Au5", "space_group": "Cmmm", "property": "Bader charges", "method": {"name": "r²SCAN, with Bader's analysis of the density", "program": "our DFT code", "known_error": "In our tests on over 100 crystals, our DFT code's and VASP's mean charges of an element differed by 0.01 e in the median, and by about 0.3 e at most, in perchlorates, where our DFT code's match a calculation with all the electrons."}, "notes": ["Sites are numbered by element in the order of the structure's list, and are given only where an element's atoms differ by 0.05 e or more.", "A Bader charge is not an oxidation state: in a salt it's usually smaller, and in an alloy it also counts how the atoms share the space.", "Our own script averages the atoms' charges, and gives any maximum of the density on a bond between two like atoms of a non-metal or metalloid to those atoms.", "Electrons between the atoms, as in an electride, count as an atom's unless the density has a maximum there.", "The values leave out spin–orbit coupling."], "values": {"mean_charges_e": {"Mg": 1.61, "Pd": -0.11, "Au": -0.19}, "charges_of_unlike_sites_e": {"Pd1": -0.21, "Pd2": -0.06, "Au1": -0.22, "Au2": -0.24, "Au3": -0.12}, "mean_basin_volumes_Å3": {"Mg": 5.6, "Pd": 16.5, "Au": 17.9}}, "structure": {"cell": {"a": 4.494, "b": 13.489, "c": 6.401}, "sites": [["Mg", "2a", 0, 0, 0], ["Pd", "4l", 0, 0.5, 0.2417], ["Pd", "8n", 0, 0.1653, 0.2486], ["Au", "2d", 0, 0, 0.5], ["Au", "4i", 0, 0.3324, 0], ["Au", "4j", 0, 0.3355, 0.5]], "relaxed_in": "r²SCAN", "starting_structure": "a calculated one from the Alexandria database"}, "ground_state": {"method": "r²SCAN", "program": "our DFT code", "energy_above_hull_meV_per_atom": 20, "magnetic_order": "none"}, "repeats": [{"of": "Bader's analysis", "report": ["The program critic2 divided VASP's r²SCAN density of our DFT code's structure among the atoms by Bader's method.", "Bader charges, in e, as each element's mean: Mg +1.57, Pd −0.11 and Au −0.19.", "Where an element's atoms differ, their charges by site are: Pd1 −0.20, Pd2 −0.06, Au1 −0.21, Au2 −0.24 and Au3 −0.12."]}], "notes_on_the_results": {"notes": ["The remaining notes are on the crystal's structure and ground state.", "Started from a learned potential's guess instead, DFT relaxes the crystal into another form, with space group Cmmm and 16.04 Å³ per atom, which is 10 meV per atom lower.", "Another structure of this formula, one from Alexandria in space group Immm, lies 10 meV per atom below the crystal."]}, "run_times": {"this_property": ["Our DFT code, r²SCAN single point with Bader charges (12 atoms, 480 k-points): 18 s on 16 vCPUs (Intel Xeon)."]}}